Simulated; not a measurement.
{"formula": "AlP", "space_group": "F-43m", "property": "barrier to an ion's migration", "of": {"ion": "P", "charge": -3, "mechanism": "vacancy", "path": "the easiest"}, "method": {"name": "r²SCAN in a supercell, on paths from nudged elastic bands in the learned potential PET-MAD", "program": "The DFT code, with UPET 0.3.1 and ASE 3.30 for the paths"}, "notes": ["The barrier is the least energy, above the lowest form of one isolated vacancy, at which the hops that were found join into an endless path. The energy to make the vacancy, its binding to other defects, and zero-point motion are left out.", "The potential's own values come from structures that the learned potential PET-MAD relaxed and DFT didn't. The potential was trained on r²SCAN, and has no notion of charge.", "Fixed settings of the search for hops, unless a run says otherwise: BFGS relaxes the defect's forms to 0.015 eV/Å or for 150 steps, whichever comes first. A band starts with 5 to 9 images between its ends, and has springs of 1 eV/Å² and the improved tangent. FIRE moves it to 0.3 eV/Å or for 25 steps, and then, with its top image climbing and looser limits for the others, to 0.04 eV/Å or for 80 steps. A band that passes a resting place is split there. A top image that hasn't settled is then moved on its own, by BFGS. A hop is given up if its ends relax to other places, if over 0.12 eV/Å is left on its top image, or if an atom jumps over 2.2 Å between images. In a larger cell BFGS relaxes each form and saddle to 0.01 eV/Å or for 110 steps, with a saddle kept from moving along its band. Any band still running 120 minutes into the search is stopped, and so is any relaxation at 180 minutes.", "Fixed settings of DFT's correction of a hop: it takes up to 10 quasi-Newton steps, which start from the potential's force constants and move no atom over 0.2 Å. They end once the next is predicted to change the energy by under 0.02 eV, or 0.06 after the last that is allowed, and that change is added. A saddle whose first forces reach 0.15 eV/Å (rms) is also tested by a step off it.", "The remaining notes are on the crystal's structure and ground state.", "The gap in r²SCAN is typically 20 to 30% too narrow, by our tests."], "caution": "Some of these results are doubtful; see the notes after them.", "structure": {"cell": {"a": 5.479}, "sites": [["Al", "4a", 0, 0, 0], ["P", "4c", 0.25, 0.25, 0.25]], "relaxed_in": "r²SCAN", "starting_structure": "a measured one from the Crystallography Open Database"}, "values": {"barrier_eV": 2.46, "path_crosses_the_crystal": "in all three directions", "hops_calculated_in_DFT": [{"between": "two P sites", "length_Å": 3.87, "direction": "along ⟨110⟩", "saddle_above_the_lowest_form_eV": 2.46}], "neighbours_of_the_moving_ion": {"at_the_limiting_saddle": "1 Al at 2.30 Å, 4 more Al at 2.78 Å and 2 P at 3.31 Å", "nearest_other_atom_there": "Al at 3.93 Å", "nearest_Al_there_had_they_not_moved": "1.82 Å", "nearest_Al_when_it_is_on_its_lattice_site": "4 at 2.37 Å"}, "by_the_learned_potential_alone": {"barrier_without_size_correction_eV": 2.87, "energies_along_the_limiting_hop_without_size_correction_eV": [0.0, 0.11, 0.82, 2.35, 2.87, 2.22, 0.73, 0.11, 0.0], "limiting_hop_bows_by_Å": 0.4}}, "ground_state": {"method": "r²SCAN", "program": "dft", "energy_above_hull_meV_per_atom": 0, "magnetic_order": "none"}, "notes_on_the_results": {"notes": ["The supercell has 54 atoms and repeats every 11.6 Å, with the crystal's lattice held. The vacancy is made by removing P³⁻, against a uniform background charge, so no polaron goes with it. A real vacancy may take a lower charge than that.", "The barrier isn't corrected for the strain between the defect and its periodic copies, which is often worth 0.1 eV. The potential's correction, from a cell of 324 atoms (20.1 Å), wasn't applied, since not every form and saddle could be followed into that cell. By a sum over point charges, the charge's interaction with its copies makes the barrier too high by about 1.8 eV divided by the static permittivity, which wasn't calculated.", "On the potential's vacancy and saddle, r²SCAN found forces of 0.46 eV/Å (rms). Relaxing them in r²SCAN moved atoms by up to 0.84 Å. That took 8 steps for the vacancy and 7 steps for the saddle.", "In the supercell the potential has 2.87 eV for the saddle that limits its own easiest path, and on the same structures, with no atom moved, a second potential, PET-OMat, has 2.47 eV.", "The search follows a limited number of forms and hops, and can miss a lower path. Of 2 candidate hops, 1 was followed to a saddle."]}, "run_times": {"this_property": ["The learned potential PET-MAD, relaxations and nudged elastic bands for a vacancy's hops (53 atoms, at least 1 path, minima and saddles relaxed again with 323 atoms): 4.1 min on 16 vCPUs (AMD EPYC).", "The learned potential PET-MAD, finite-difference Hessian to precondition DFT's steps, 2 runs (53 atoms): 59 to 62 s each on 4 vCPUs (AMD EPYC).", "r²SCAN single point, 17 runs (53 atoms, 1 k-point, charged cell): 14 to 39 s each on 4 vCPUs, summing to 7.0 min.", "Together these used 1.7 vCPU-hours."]}}